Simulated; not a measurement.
{"property": "core-level binding energies and their shifts (XPS)", "surface": "bare RuAl(110)", "species": "NbCl5 (niobium pentachloride), after a reaction on the surface. It is split into Cl3Nb (bonded to the surface's Al and Ru) and 2 × Cl (bonded to the surface's Al and Ru). Within the adsorbate 2 Nb–Cl bonds opened.", "structure_from": "r²SCAN+rVV10 in our DFT code relaxed it, after a search with a learned potential. That search was for the whole adsorbate and met this product on the way, so other products may lie lower, and the barrier to it wasn't calculated. In that functional it lies at -4.78 eV from the clean slab and the free adsorbate.", "series": ["Core levels of the products of the adsorption of the compounds MCl5 on bare RuAl(110), changing the central atom M", "Core levels of the products of the adsorption of NbCl5 on bare silicides and aluminides, changing the compound"], "slab": "The slab was cut from the bulk crystal, with 4 atomic layers. The lowest 2 are held at the bulk's places. Here its cell has 32 Ru, 32 Al, Nb and 5 Cl in all, on 1.00 nm², which makes 1.00 of the added species per nm².", "definition": "A binding energy is the energy that takes one electron out of that atom's core shell, with the other electrons relaxed and the nuclei held, as in the main line of an X-ray photoelectron spectrum (XPS). It counts from the Fermi level. For a shift from a gas, the clean face's work function is added. A shift is this line less the other, so that a positive one is a higher binding energy. Its initial-state part is the change in the depth of the shell's Kohn–Sham level without a hole, and its final-state part is the rest, which is negative where the hole is better screened. Satellites, multiplets and vibrations are left out.", "method": "Plane-wave PAW DFT in VASP 6.6.1, in r²SCAN, RPBE and PBEsol, all on that one structure, with a cutoff of 450 eV, real-space projectors, Gaussian smearing of 0.15 eV, a Γ-centred 3×3 mesh, and the Coulomb kernel cut off across the vacuum. The PAW files are Ru, Al_GW, Nb_sv and Cl_GW. Each energy is the difference of two self-consistent total energies, with and without the hole (ΔSCF). The hole is spherical and has no spin, and the rest of the core is frozen. The runs have no spin. The electron goes to the Fermi level. Our own classical correction, for a charge and its mirror image with the calculated dipole, takes out the repulsion of the hole's periodic images. Charges are Bader's, from critic2, and count the hole's own. They're only a rough guide to a shift, since a hole makes its atom's basin swell, and the border between two atoms of one element moves easily. So a species' gain of Bader electrons overstates what the hole draws from the slab, most of all where its atom is bonded to the surface. A bond here is a distance within about 0.4 Å of the sum of two covalent radii.", "scale": "The calculation gives only differences, so each functional is made to match one measured line of each element, which no shift depends on: Nb 3d5/2 at 202.3 eV from the Fermi level in niobium (as given by the X-Ray Data Booklet); Cl 2p3/2 at 207.39 eV in HCl gas (as given by Beach, 1985); Ru 3d5/2 at 280 eV from the Fermi level in ruthenium (as given by the X-Ray Data Booklet); Al 2p3/2 at 72.7 eV from the Fermi level in aluminium (as given by Preobrajenski et al., 2021).", "known_errors": "Our lab check was on faces of metals, clean and with atoms or small molecules. r²SCAN missed 19 measured shifts of the substrate's own top atoms by 0.07 eV on average, or 20% of their mean size (RPBE by 0.06 eV and PBEsol by 0.06 eV), and by 0.1 at most, and had the right sign in 15 of the 15 of 0.2 eV or more. It missed 34 binding energies by 0.20 eV on average, or 0.05% (RPBE by 0.26 eV and PBEsol by 0.27 eV), and by 0.7 at most. In a change of those from one species or surface to another it missed by 0.29 eV, or 23% of the changes' mean size. That met our own marks. It had no case like this one, with such a species on this sort of substrate, so these values' errors may be larger. A transition metal's own line in a compound is less sure: r²SCAN missed 6 measured shifts of Ti, Cr, Fe and Co between gases by 0.45 eV on average, or 18% (HSE06 by 0.30 eV). The scale of Nb, Ru and Al is set in a metallic crystal, and carries over to other materials less well. On such scales r²SCAN's binding energies of gases were off from measurements by -0.1 to +0.1 eV for Sn, -1.2 to -0.3 eV for Ti, -1.1 to -0.3 eV for Cr, +0.3 to +0.4 eV for Fe and +0.2 to +0.9 eV for Co (at most 0.3%), and no other element was tested. A distance between such a line and another element's has that error too, and shifts between like compounds should be surer. On the molecules by which we chose the PAW files, r²SCAN's shifts differed on average from those of all-electron PySCF, whose whole core relaxes, by 0.12 eV for Nb (5%; 2 molecules; 0.08 eV in the final-state part alone), 0.09 eV for Cl (3%; 7 molecules; 0.03 eV in the final-state part alone), 0.34 eV for Ru (5%; 3 molecules; 0.07 eV in the final-state part alone) and 0.15 eV for Al (6%; 6 molecules; 0.09 eV in the final-state part alone). In tests on Al, Cu or Ru, a line moved by 0.02 eV on average and 0.07 at most with the holes twice as far apart, at the same coverage (6 holes, in PBEsol); by 0.01 eV on average and 0.02 at most with a finer k-mesh (6 holes, in PBEsol); by 0.04 eV on average and 0.14 at most with a cutoff of 600 eV and exact projectors (6 holes, in r²SCAN). At the top of a tall species the holes' distance moved one by 0.11 eV. No thicker slab of a metal was tested. No shift of a surface species from a free molecule was checked against measurements, and such a one also has the error of the face's vacuum level. The lines are for this coverage, and include the field of the species in the other cells. In three PBEsol tests outside metals, a quarter of the coverage moved a line by 0.14 to 0.37 eV, or 14 to 27% of the species' change to the vacuum level. A line also depends on its structure: bonds 0.02 Å shorter moved one molecule's Hf 4f by 0.22 eV.", "not_calculated": "The lines of 3 further sorts of atom in or beside the species.", "substrate": {"about": "Its own lines are of a hole in a supercell of 128 atoms of the bulk crystal, at the slab's calculated lattice. The scales' crystals have lattices of their own, so even a pure metal's line can differ a little from the one that sets its scale.", "binding_energy_eV": {"Ru 3d5/2": {"r²SCAN": 278.67, "RPBE": 278.71, "PBEsol": 278.68}, "Al 2p3/2": {"r²SCAN": 71.62, "RPBE": 71.71, "PBEsol": 71.67}}, "clean_face's_work_function_eV": {"r²SCAN": 4.75, "RPBE": 4.58, "PBEsol": 4.8}, "work_function_with_the_species_in_r²SCAN_eV": 5.14}, "lines": [{"line": "Nb 3d5/2", "atom": "Nb1", "which_is": "Nb in Cl3Nb, bonded to 3 Cl, and to 2 Ru and 2 Al of the surface", "atoms_like_it_with_itself": 1, "bond_lengths_ang": {"Cl": [2.31, 2.33, 2.41], "surface Ru": [2.33, 2.78], "surface Al": [2.97, 3.24]}, "height_over_the_clean_face's_outermost_heavy_atom_ang": 2.1, "binding_energy_eV": {"r²SCAN": 204.53, "RPBE": 204.34, "PBEsol": 204.3}, "shifts": [{"from": "free NbCl5's Nb bonded to 5 Cl", "eV": {"r²SCAN": -5.44, "RPBE": -5.25, "PBEsol": -5.03}, "initial-state_part_in_r²SCAN_eV": -2.38, "final-state_part_in_r²SCAN_eV": -3.06}], "in_r²SCAN": {"bader_charge_without_and_with_the_hole_e": [1.71, 1.29], "species'_gain_of_bader_electrons_with_the_hole": 1.26, "correction_for_the_hole's_images_already_included_eV": 0.0}}, {"line": "Cl 2p3/2", "atom": "Cl2", "which_is": "Cl, bonded to Al and 2 Ru of the surface", "atoms_like_it_with_itself": 2, "bond_lengths_ang": {"surface Al": [2.4], "surface Ru": [2.47, 2.49]}, "height_over_the_clean_face's_outermost_heavy_atom_ang": 1.9, "binding_energy_eV": {"r²SCAN": 198.81, "RPBE": 198.86, "PBEsol": 198.92}, "shifts": [{"from": "free NbCl5's Cl bonded to Nb (the mean of 5 such atoms, at 205.83 eV in r²SCAN, which lie from 205.43 to 206.10)", "eV": {"r²SCAN": -2.28, "RPBE": -2.28, "PBEsol": -2.11}, "initial-state_part_in_r²SCAN_eV": 0.17, "final-state_part_in_r²SCAN_eV": -2.45}], "in_r²SCAN": {"bader_charge_without_and_with_the_hole_e": [-0.61, -0.1], "species'_gain_of_bader_electrons_with_the_hole": 0.58, "correction_for_the_hole's_images_already_included_eV": -0.01}}, {"line": "Cl 2p3/2", "atom": "Cl3", "which_is": "Cl in Cl3Nb, bonded to Nb, and to Ru of the surface", "atoms_like_it_with_itself": 1, "bond_lengths_ang": {"Nb": [2.41], "surface Ru": [2.43]}, "height_over_the_clean_face's_outermost_heavy_atom_ang": 2.6, "binding_energy_eV": {"r²SCAN": 198.74, "RPBE": 198.79, "PBEsol": 198.84}, "shifts": [{"from": "free NbCl5's Cl bonded to Nb (the mean of 5 such atoms, at 205.83 eV in r²SCAN, which lie from 205.43 to 206.10)", "eV": {"r²SCAN": -2.35, "RPBE": -2.35, "PBEsol": -2.19}, "initial-state_part_in_r²SCAN_eV": -0.02, "final-state_part_in_r²SCAN_eV": -2.33}], "in_r²SCAN": {"bader_charge_without_and_with_the_hole_e": [-0.54, -0.03], "species'_gain_of_bader_electrons_with_the_hole": 0.73, "correction_for_the_hole's_images_already_included_eV": -0.01}}, {"line": "Cl 2p3/2", "atom": "Cl4", "which_is": "Cl in Cl3Nb, bonded to Nb", "atoms_like_it_with_itself": 1, "bond_lengths_ang": {"Nb": [2.31]}, "height_over_the_clean_face's_outermost_heavy_atom_ang": 3.6, "binding_energy_eV": {"r²SCAN": 198.29, "RPBE": 198.34, "PBEsol": 198.37}, "shifts": [{"from": "free NbCl5's Cl bonded to Nb (the mean of 5 such atoms, at 205.83 eV in r²SCAN, which lie from 205.43 to 206.10)", "eV": {"r²SCAN": -2.8, "RPBE": -2.8, "PBEsol": -2.66}, "initial-state_part_in_r²SCAN_eV": -0.87, "final-state_part_in_r²SCAN_eV": -1.93}], "in_r²SCAN": {"bader_charge_without_and_with_the_hole_e": [-0.56, 0.02], "species'_gain_of_bader_electrons_with_the_hole": 0.79, "correction_for_the_hole's_images_already_included_eV": -0.06}}, {"line": "Cl 2p3/2", "atom": "Cl5", "which_is": "Cl in Cl3Nb, bonded to Nb", "atoms_like_it_with_itself": 1, "bond_lengths_ang": {"Nb": [2.33]}, "height_over_the_clean_face's_outermost_heavy_atom_ang": 2.8, "binding_energy_eV": {"r²SCAN": 198.64, "RPBE": 198.67, "PBEsol": 198.71}, "shifts": [{"from": "free NbCl5's Cl bonded to Nb (the mean of 5 such atoms, at 205.83 eV in r²SCAN, which lie from 205.43 to 206.10)", "eV": {"r²SCAN": -2.45, "RPBE": -2.47, "PBEsol": -2.32}, "initial-state_part_in_r²SCAN_eV": -0.27, "final-state_part_in_r²SCAN_eV": -2.18}], "in_r²SCAN": {"bader_charge_without_and_with_the_hole_e": [-0.58, -0.01], "species'_gain_of_bader_electrons_with_the_hole": 0.71, "correction_for_the_hole's_images_already_included_eV": -0.02}}, {"line": "Ru 3d5/2", "atom": "Ru6", "which_is": "surface Ru bonded to 6 Al and 4 Ru, and to 2 Cl of the species", "atoms_like_it_with_itself": 1, "bond_lengths_ang": {"Al": [2.62, 2.62, 2.64, 2.64, 2.69, 2.69], "Ru": [2.92, 2.94, 3.09, 3.11], "species Cl": [2.49, 2.5]}, "height_over_the_clean_face's_outermost_heavy_atom_ang": 0.2, "binding_energy_eV": {"r²SCAN": 278.84, "RPBE": 278.86, "PBEsol": 278.86}, "shifts": [{"from": "the substrate's own line", "eV": {"r²SCAN": 0.17, "RPBE": 0.16, "PBEsol": 0.18}, "initial-state_part_in_r²SCAN_eV": 0.36, "final-state_part_in_r²SCAN_eV": -0.19}], "in_r²SCAN": {"bader_charge_without_and_with_the_hole_e": [-1.16, -1.07], "correction_for_the_hole's_images_already_included_eV": 0.0}}, {"line": "Al 2p3/2", "atom": "Al7", "which_is": "surface Al bonded to 6 Ru and 4 Al, and to Cl and Nb of the species", "atoms_like_it_with_itself": 1, "bond_lengths_ang": {"Ru": [2.5, 2.52, 2.55, 2.6, 2.63, 2.64], "Al": [2.92, 2.95, 2.95, 2.96], "species Cl": [2.39], "species Nb": [3.24]}, "height_over_the_clean_face's_outermost_heavy_atom_ang": 0.0, "binding_energy_eV": {"r²SCAN": 72.45, "RPBE": 72.51, "PBEsol": 72.47}, "shifts": [{"from": "the substrate's own line", "eV": {"r²SCAN": 0.83, "RPBE": 0.8, "PBEsol": 0.8}, "initial-state_part_in_r²SCAN_eV": 0.89, "final-state_part_in_r²SCAN_eV": -0.06}], "in_r²SCAN": {"bader_charge_without_and_with_the_hole_e": [1.96, 0.61], "correction_for_the_hole's_images_already_included_eV": 0.0}}, {"line": "Ru 3d5/2", "atom": "Ru8", "which_is": "surface Ru bonded to 6 Al and 4 Ru, and to Cl and Nb of the species", "atoms_like_it_with_itself": 1, "bond_lengths_ang": {"Al": [2.55, 2.55, 2.59, 2.65, 2.7, 2.75], "Ru": [2.96, 3.02, 3.11, 3.12], "species Cl": [2.43], "species Nb": [2.78]}, "height_over_the_clean_face's_outermost_heavy_atom_ang": 0.2, "binding_energy_eV": {"r²SCAN": 279.01, "RPBE": 279.04, "PBEsol": 279.03}, "shifts": [{"from": "the substrate's own line", "eV": {"r²SCAN": 0.34, "RPBE": 0.33, "PBEsol": 0.34}, "initial-state_part_in_r²SCAN_eV": 0.34, "final-state_part_in_r²SCAN_eV": 0.0}], "in_r²SCAN": {"bader_charge_without_and_with_the_hole_e": [-1.54, -1.41], "correction_for_the_hole's_images_already_included_eV": 0.0}}, {"line": "Ru 3d5/2", "atom": "Ru9", "which_is": "surface Ru bonded to 6 Al and 4 Ru, and to Cl of the species", "atoms_like_it_with_itself": 2, "bond_lengths_ang": {"Al": [2.51, 2.54, 2.58, 2.6, 2.6, 2.63], "Ru": [2.92, 2.95, 3.02, 3.07], "species Cl": [2.46]}, "height_over_the_clean_face's_outermost_heavy_atom_ang": 0.0, "binding_energy_eV": {"r²SCAN": 278.66, "RPBE": 278.7, "PBEsol": 278.69}, "shifts": [{"from": "the substrate's own line", "eV": {"r²SCAN": 0.0, "RPBE": -0.01, "PBEsol": 0.0}, "initial-state_part_in_r²SCAN_eV": 0.09, "final-state_part_in_r²SCAN_eV": -0.09}], "in_r²SCAN": {"bader_charge_without_and_with_the_hole_e": [-1.61, -1.47], "correction_for_the_hole's_images_already_included_eV": 0.0}}], "agreement_of_the_functionals": {"shifts_whose_sign_they_agree_on": 8, "shifts_whose_sign_they_disagree_on": 0, "other_shifts_within_0.1_eV_of_zero_in_one_or_more": 1, "their_mean_span": "0.12 eV, or 7% of the shifts' mean size"}, "clean_face's_top_atoms'_binding_energies_in_r²SCAN_eV": ["Ru bonded to 6 Al and 4 Ru, 0.0 Å deep: 278.53", "Al bonded to 6 Ru and 4 Al, 0.0 Å deep: 71.71", "Al bonded to 8 Ru and 6 Al, 2.1 Å deep: 71.68", "Ru bonded to 8 Al and 6 Ru, 2.1 Å deep: 278.81"], "structure": {"about": "In Å, with z along the outward normal. The atoms with lines are numbered, and the rest of the species and the slab's nearest atoms follow.", "cell_ang": [[11.907, 0.0, 0.0], [-5.954, 8.42, 0.0], [0.0, 0.0, 20.0]], "atoms": ["Nb1 0.00 0.00 0.00", "Cl2 2.54 -5.30 -0.19", "Cl3 -2.32 -0.44 0.49", "Cl4 1.19 -1.34 1.46", "Cl5 0.27 2.22 0.67", "Ru6 0.93 -4.53 -1.93", "Al7 -0.55 -2.35 -2.16", "Ru8 -2.00 -0.27 -1.92", "Ru9 -1.99 -4.54 -2.09", "Cl -0.67 -3.69 -0.20", "Ru 0.96 -0.23 -2.11", "Al 2.41 -6.67 -2.16", "Ru 3.86 -4.44 -2.09", "Ru 0.92 -2.39 -4.19", "Al -3.52 -6.53 -2.12", "Ru -2.03 -2.38 -4.20", "Al -0.54 -4.52 -4.18", "Al -0.54 -6.68 -2.16", "Al -0.60 1.90 -2.21", "Al -3.52 -4.49 -4.20", "Al -3.50 -2.44 -2.14", "Al 2.41 -2.35 -2.14", "Al 2.40 -4.49 -4.18", "Al -0.58 -0.27 -4.22", "Al -3.52 -0.29 -4.20", "Ru -2.04 -6.59 -4.22", "Ru -5.01 -0.35 -2.14", "Ru -5.06 -4.44 -2.13", "Ru 0.95 -6.60 -4.21", "Ru -2.05 1.82 -4.22"]}, "run_times": ["the ground state of a slab in VASP, in PBEsol and then RPBE and then r²SCAN (70 atoms): 686 s on 16 vCPUs (AMD EPYC).", "a core hole of a slab in VASP, in PBEsol and then RPBE and then r²SCAN, 9 runs (70 atoms): 849 to 1,372 s each on 16 vCPUs (AMD EPYC, Intel Xeon)."]}